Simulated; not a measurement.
{"formula": "SrBi2Ta2O9", "space_group": "Aea2", "property": "vacancy", "of": {"defect": "O vacancy", "site": ["O", "8b", 0.2455, 0.2501, 0.8035], "charge": 0}, "method": {"name": "r²SCAN supercell, relaxed in a fixed cell", "program": "dft", "known_error": "In 25 pure metals the vacancy's energy was 0.3 eV from the measured one on average and up to 1.1 eV off, and O's in twelve oxides 0.8 eV and up to 1.9; no alloy or metallic compound was checked, and of magnetic compounds only two oxides, whose O vacancies were 0.3 and 0.9 eV too high."}, "notes": ["It is in a supercell of 112 atoms that repeats every 11.2 Å.", "In the compound the chemical potential of O is at most its element's, and wherever it is lower, the vacancy costs less by as much.", "Only the neutral defect was calculated, though in a crystal with a gap a charged one may cost less.", "An element's sites are numbered in the order in which the structure lists them.", "The values leave out spin–orbit coupling."], "caution": "Some of these results are doubtful; see the notes after them.", "values": {"formation_energy_with_its_atom_put_in_its_element_eV": 3.63, "the_same_with_no_atom_moved_eV": 4.14, "element_as": "O₂ molecules", "change_of_net_moment_muB": 0.0}, "structure": {"cell": {"a": 5.554, "b": 25.159, "c": 5.585}, "sites": [["Sr", "4a", 0, 0, 0], ["Bi", "8b", 0.0064, 0.2003, 0.1081], ["Ta", "8b", 0.0004, 0.0833, 0.5016], ["O", "4a", 0, 0, 0.4866], ["O", "8b", 0.0113, 0.158, 0.477], ["O", "8b", 0.2385, 0.424, 0.7305], ["O", "8b", 0.2406, 0.0744, 0.7507], ["O", "8b", 0.2455, 0.2501, 0.8035]], "relaxed_in": "r²SCAN", "starting_structure": "a calculated one from the Alexandria database"}, "ground_state": {"method": "r²SCAN", "program": "dft", "energy_above_hull_meV_per_atom": 5, "magnetic_order": "none"}, "notes_on_the_results": {"notes": ["Another defect let the crystal relax to a form that is 5 meV per atom lower, so the crystal is unstable at 0 K.", "Of the sites that DFT relaxed, the cheapest is O5.", "Relaxing moves the nearest atoms: 4 Bi by between 0.27 Å inwards and 0.14 Å outwards. The only distance that shortens by 0.4 Å or more, to under 3.6 Å, is Bi–Bi, from 3.74 to 3.23 Å.", "The crystal's gap in r²SCAN is 2.86 eV, and the vacancy leaves 2.0 electrons in it, about 1.2 eV above the valence band.", "The vacancy is set against the supercell relaxed without it, which lies 0.06 eV under the undistorted crystal. A learned potential (PET-OMat) gave DFT its first guesses. It also pushed the atoms around this vacancy to look for other minima, and the lowest that it reached in that way led DFT to a higher form. Also relaxed: O5 from a pushed guess, 0.10 eV higher (its largest move is Bi's 0.29 Å, its shortest new contact is Bi–Bi at 3.28 Å and its highest filled level lies about 1.2 eV above the valence band); O2, 1.34 eV higher (its largest move is Bi's 0.54 Å, its shortest new contact is Bi–O at 2.91 Å and its highest filled level lies about 1.9 eV above the valence band); O1, 1.49 eV higher (its largest move is O's 0.27 Å and its highest filled level lies about 3.3 eV above the valence band); O4 from its first guess, 2.36 eV higher; O3 from the undistorted crystal, 2.86 eV higher; O4 from the undistorted crystal, 2.86 eV higher.", "The remaining notes are on the crystal's structure and ground state.", "The crystal lies 5 meV per atom above another structure of this formula, a measured one (COD 1525918) in space group Cmc2_1.", "Without spin–orbit coupling, a wide gap in r²SCAN of an oxide of Bi is typically within about 10% of the measured edge of absorption."]}, "run_times": {"this_property": ["The learned potential PET-OMat, relaxations of a supercell with a vacancy (111 atoms, 5 defect positions): 5.5 min on 16 vCPUs (Intel Xeon).", "r²SCAN relaxation in a fixed cell, 11 runs (5 k-points): from 78 s (111 atoms, 7 steps) to 3.5 min (111 atoms, 13 steps) on 16 vCPUs (AMD EPYC), summing to 21 min.", "r²SCAN single point, 28 runs: from 34 s (111 atoms, 5 k-points) to 3.1 min (111 atoms, 5 k-points, spin-polarised) on 16 vCPUs, summing to 38 min.", "r²SCAN single point, 2 runs (28 atoms): 28 s (20 k-points) and 47 s (48 k-points) on 4 vCPUs (AMD EPYC).", "Together these used 17 vCPU-hours.", "Its runs, timed or not, include those on the perfect crystal, but not any shared ones behind its element's energy."]}}